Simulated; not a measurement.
{"formula": "Ba2CaWO6", "space_group": "C2/m", "property": "Seebeck coefficient against doping and temperature", "of": {"carriers": "holes"}, "method": {"name": "Boltzmann equation at a constant relaxation time, on HSE06's bands with spin–orbit coupling, as our own script fitted them to its levels and r²SCAN's", "program": "The DFT code and BoltzTraP2 26.3.1", "known_error": "In our only tests with gaps over 1 eV in r²SCAN, on three oxides and TiCoSb, whose gaps reach 2.2 eV, it fell short of all 14 measured coefficients, typically by a third."}, "notes": ["BoltzTraP2 interpolated the bands from 338 k-points that symmetry leaves distinct, and misses further points near the edges by about 1 meV.", "Each mass is that of one parabolic band with as many holes and the same conductivity or Seebeck coefficient.", "The values without an axis are for grains of all orientations side by side. In so low a symmetry the axes are the conductivity's principal ones, which are found anew at each doping and temperature.", "While one sign of carrier conducts, the coefficient depends on how the relaxation time changes with energy, and not on its length. The second set of values has scattering in proportion to the density of states, which in doped crystals missed measurements by more, nearly always falling short, and sometimes had the wrong sign.", "Doping only moves the Fermi level in the static crystal's bands, which is crude at 10²¹ per cm³. Phonon drag and polarons are left out, and whether the crystal can be so doped or so heated isn't calculated.", "The remaining notes are on the crystal's structure and ground state.", "In a wide-gap oxide of Ti, V, Nb, Ta, Mo or W, the gap in r²SCAN is typically 0 to 15% below the measured edge of absorption, by our tests."], "caution": "Some of these results are doubtful; see the notes after them.", "values": {"net_doping_per_cm3": [1e+18, 1e+19, 1e+20, 1e+21], "seebeck_coefficient_microvolt_per_K": {"300 K": [783, 585, 387, 193], "600 K": [841, 643, 444, 246], "900 K": [871, 673, 474, 276]}, "seebeck_coefficient_with_scattering_by_density_of_states_microvolt_per_K": {"300 K": [754, 555, 358, 172], "600 K": [824, 625, 427, 230], "900 K": [858, 660, 461, 263]}, "seebeck_coefficient_by_axis_microvolt_per_K": {"best conducting": {"300 K": [780, 582, 384, 190], "600 K": [840, 641, 443, 245], "900 K": [870, 671, 473, 274]}, "second": {"300 K": [779, 581, 383, 189], "600 K": [840, 642, 444, 246], "900 K": [873, 674, 476, 278]}, "third": {"300 K": [791, 593, 395, 201], "600 K": [844, 645, 447, 248], "900 K": [872, 674, 475, 276]}}, "conductivity_over_relaxation_time_1e18_per_ohm_m_s": {"300 K": [0.0094, 0.094, 0.93, 9.1], "600 K": [0.0083, 0.083, 0.83, 8.1], "900 K": [0.0072, 0.072, 0.72, 7.0]}, "conductivity_over_relaxation_time_by_axis_1e18_per_ohm_m_s": {"best conducting": {"300 K": [0.01, 0.1, 1.0, 9.8], "600 K": [0.0088, 0.088, 0.87, 8.5], "900 K": [0.0076, 0.076, 0.75, 7.4]}, "second": {"300 K": [0.0097, 0.097, 0.96, 9.3], "600 K": [0.0084, 0.084, 0.83, 8.1], "900 K": [0.0073, 0.073, 0.73, 7.1]}, "third": {"300 K": [0.0083, 0.083, 0.83, 8.3], "600 K": [0.0077, 0.077, 0.77, 7.6], "900 K": [0.0067, 0.067, 0.67, 6.6]}}, "fermi_level_below_the_valence_band_top_eV": {"300 K": [-0.18, -0.12, -0.06, 0.01], "600 K": [-0.4, -0.28, -0.16, -0.03], "900 K": [-0.64, -0.46, -0.28, -0.1]}, "conductivity_mass_in_electron_masses": {"300 K": [3.0, 3.0, 3.0, 3.1], "600 K": [3.4, 3.4, 3.4, 3.5], "900 K": [3.9, 3.9, 3.9, 4.0]}, "seebeck_mass_in_electron_masses": {"300 K": [9.4, 9.4, 9.4, 9.0], "600 K": [7.4, 7.4, 7.4, 7.1], "900 K": [6.2, 6.2, 6.2, 6.0]}, "highest_power_factor_over_relaxation_time_1e10_W_per_m_K2_s": {"300 K": 34, "600 K": 49, "900 K": 53}, "doping_at_that_power_factor_per_cm3": {"300 K": 1e+21, "600 K": 1e+21, "900 K": 1e+21}, "seebeck_coefficient_at_that_power_factor_microvolt_per_K": {"300 K": 193, "600 K": 246, "900 K": 276}, "gap_of_these_bands_eV": 4.34}, "structure": {"cell": {"a": 10.282, "b": 5.933, "c": 5.962, "beta": 125.35}, "sites": [["Ba", "4i", 0.2498, 0, 0.7487], ["Ca", "2a", 0, 0, 0], ["W", "2d", 0, 0.5, 0.5], ["O", "4i", 0.272, 0, 0.2342], ["O", "8j", 0.0195, 0.2708, 0.2922]], "relaxed_in": "r²SCAN", "starting_structure": "a calculated one from the Materials Project"}, "ground_state": {"method": "r²SCAN", "program": "dft", "energy_above_hull_meV_per_atom": 0, "magnetic_order": "none"}, "notes_on_the_results": {"notes": ["The bands are r²SCAN's, corrected by a fit to HSE06's own levels at 58 k-points. Near the edges the fit misses a point that is left out of it by about 2 meV, on average.", "The bands have a gap of 4.34 eV, against a gap of 3.33 eV in r²SCAN with spin–orbit coupling.", "Within 0.3 eV of their top, the valence bands have maxima at the zone-boundary point k = (0.5, 0.5, −0.5) (2 valleys), at Γ (one valley, 0.01 eV lower), at Γ (one valley, shared by 2 bands, 0.06 eV lower), at Γ (one valley, 0.25 eV lower) and further off at other points. Here k is in the reciprocal axes of the conventional cell. Valleys with a barrier of under 15 meV between them count as one.", "The highest power factor is sought among the dopings of 10¹⁷ to 10²¹ per cm³ that give the coefficient the carriers' own sign, and leave the Fermi level within 0.5 eV of the gap. At 300, 600 and 900 K it is still rising at one of those limits."]}, "run_times": {"this_property": ["r²SCAN+SOC single point with band energies, 6 runs (10 atoms, 4×4×4 k-mesh): from 7 s (bands at 5 k-points) to 24 s (bands at 137 k-points) on 16 vCPUs (AMD EPYC), summing to 86 s.", "Gaussian-process model of a hybrid's correction to the bands, 3 runs: 2 to 3 s each on 4 vCPUs (AMD EPYC), summing to 7 s.", "HSE06+SOC single point with band energies, 2 runs (10 atoms, 3×3×3 k-mesh, light settings): 55 s (bands at 20 k-points) and 61 s (bands at 28 k-points) on 16 vCPUs (AMD EPYC).", "BoltzTraP2, band interpolation and Boltzmann transport (10 atoms, 12 bands, 338 irreducible k-points): 10 s on 4 vCPUs (AMD EPYC).", "BoltzTraP2, band interpolation and search for valleys (10 atoms, 12 bands, 338 irreducible k-points): 6 s on 4 vCPUs (AMD EPYC).", "Together these used 55 vCPU-minutes."]}}